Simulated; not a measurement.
{"formula": "AuGe2Se2", "space_group": "C2/m", "property": "relaxed structure and formation energy", "method": {"name": "r²SCAN+rVV10", "program": "dft", "known_error": "On layered crystals in our tests, it missed measured formation enthalpies by 0.08 eV per atom and volumes by 1.9% on average. Its competing phases and elements may have used any of our builds. Put on one zero, their energies agreed within 0.13 meV per atom in nine of ten, but about one magnetic run in fifty ended in another state."}, "notes": ["A learned potential took the relaxation's first steps, and DFT finished it. No distortion of lower symmetry was looked for, except any that an order of spins or orbitals brings, so the crystal may be unstable against one.", "The values with spin–orbit coupling rest on a further run, with no atom moved. All the others leave it out.", "The hull is built from a list of measured and predicted phases of these elements, in the same method. Most of those were relaxed by a learned potential and then loosely by DFT, which in a few left the potential's cell as it was.", "In our tests the cohesive energies of 22 transition metals missed by 0.4 eV per atom on average, and a compound carries its elements' errors in proportion.", "The states at the Fermi level are averaged over about 0.1 eV.", "A label such as Ge1 counts that element's sites, in the structure's order.", "The formation energy is relative to fcc Au, diamond Ge and trigonal Se.", "Our list of phases has no other structure of this formula, so none was compared."], "caution": "Some of these results are doubtful; see the notes after them.", "structure": {"cell": {"a": 21.291, "b": 3.58, "c": 6.125, "beta": 102.22}, "sites": [["Au", "4i", 0.2292, 0, 0.3091], ["Ge", "4i", 0.1236, 0, 0.4272], ["Ge", "4i", 0.3097, 0, 0.0489], ["Se", "4i", 0.108, 0, 0.8153], ["Se", "4i", 0.4467, 0, 0.7243]], "relaxed_in": "r²SCAN+rVV10", "before_relaxation": {"source": "a calculated one from the Alexandria database", "space_group": "C2/m", "cell": {"a": 22.826, "b": 3.632, "c": 6.231, "beta": 102.79}, "sites": [["Au", "4i", 0.2289, 0, 0.3073], ["Ge", "4i", 0.1284, 0, 0.4196], ["Ge", "4i", 0.3063, 0, 0.0544], ["Se", "4i", 0.1161, 0, 0.8113], ["Se", "4i", 0.4395, 0, 0.7233]]}}, "values": {"formation_energy_eV_per_atom": -0.129, "energy_above_hull_meV_per_atom": 65, "cohesive_energy_eV_per_atom": 3.6, "band_gap_eV": 0.0, "states_at_fermi_level_per_eV_per_atom": 0.23, "unenhanced_sommerfeld_coefficient_mJ_per_K2_per_mol_of_atoms": 0.53, "density_g_per_cm3": 7.28, "volume_Å3_per_atom": 22.81, "magnetic_order": "none", "formation_energy_with_spin_orbit_eV_per_atom": -0.129, "band_gap_with_spin_orbit_eV": 0.0, "states_at_fermi_level_with_spin_orbit_per_eV_per_atom": 0.23, "dimensions_of_bonding": 2, "is_polar": false, "nearest_neighbours_Å": {"Ge–Se": 2.39, "Au–Ge": 2.5}, "neighbours": {"Au": "4 Ge (1 at 2.50, 1 at 2.58 and 2 at 2.82 Å) and 2 Au at 2.93 Å", "Ge1": "3 Se (2 at 2.39 and 1 at 2.47 Å) and 1 Au at 2.50 Å [GeSe₃, with angles of 97 and 100°]", "Ge2": "2 Se at 2.52 Å and 3 Au (1 at 2.58 and 2 at 2.82 Å)", "Se1": "3 Ge (1 at 2.47 and 2 at 2.52 Å)", "Se2": "2 Ge at 2.39 Å (97° apart)"}, "shortest_distances_of_other_pairs_Å": {"Ge–Ge": 3.06}, "lowest_mixture_of_other_formulas": [{"formula": "GeSe", "space_group": "R-3m", "share_of_atoms": 0.8, "formation_energy_eV_per_atom": -0.242, "structure_is_from": "Alexandria"}, {"formula": "Au", "share_of_atoms": 0.2}], "energy_above_that_mixture_meV_per_atom": 65}, "notes_on_the_results": {"notes": ["In a separate calculation of its elastic constants at 0 K, a strain lowered the structure's energy, so it came out mechanically unstable. These values are for it undistorted.", "Through its 3 Se, Ge1 shares corners with 4 Ge (Ge–Se–Ge 95 to 97°). Through its 2 Se, Ge2 shares corners with 4 Ge (Ge–Se–Ge 91 to 95°). That count leaves out Au.", "The strongest bonds, judged by their lengths, form layers, and the shortest contact between those is Se–Se at 3.65 Å.", "The GeSe in the mixture lies 29 meV per atom below a measured form, which is in space group Pnma (COD 1528768).", "No lower state came from starting with parallel spins.", "Its electrons could fill whole bands, but these overlap the next by at least 0.99 eV."]}, "run_times": {"relaxation_and_ground_state": ["The learned potential PET-MAD, first guess at the structure, which DFT may not use (10 atoms): 15 s on 4 vCPUs (AMD EPYC).", "r²SCAN+rVV10 single point, 2 runs (10 atoms): 16 s (49 k-points, spin-polarised) and 16 s (160 k-points, light settings) on 4 vCPUs (AMD EPYC).", "r²SCAN+rVV10 single point, 2 runs (10 atoms, 160 k-points, spin-polarised, light settings): 9 to 10 s each on 16 vCPUs (AMD EPYC).", "r²SCAN+rVV10 relaxation, 3 runs (10 atoms): from 11 s (192 k-points, 2 steps) to 25 s (192 k-points, 10 steps) on 16 vCPUs (AMD EPYC), summing to 57 s.", "r²SCAN+rVV10 single point with band energies (10 atoms, 225 k-points, bands at 264 k-points): 20 s on 16 vCPUs (AMD EPYC).", "r²SCAN+rVV10 single point with density of states (10 atoms, 100 k-points, 800-point k-mesh for the density of states): 12 s on 16 vCPUs (AMD EPYC).", "r²SCAN+rVV10+SOC single point with density of states (10 atoms, 100 k-points, 800-point k-mesh for the density of states): 56 s on 16 vCPUs (AMD EPYC).", "Together these used 47 vCPU-minutes."]}}